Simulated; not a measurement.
{"property": "core-level binding energies and their shifts (XPS)", "surface": "α-cristobalite SiO₂(101) with 4.9 single silanols per nm²", "species": "What this step leaves on the surface.", "step": "Co-reactant's ligand exchange, on α-cristobalite SiO₂(101) with 4.9 single silanols per nm²: first InMe₃ binds at O–H and loses Me as CH₄; and in this step NH₃ replaces the grafted group's Me with NH₂, releasing CH₄", "equation": "O–InMe₂* + NH₃ → O–InMe(NH₂)* + CH₄", "notation": "A star marks what is bound to the surface. The atoms before a grafted atom count the surface's hydrogens that its ligands have taken, and it may be bonded to more. Me is methyl.", "molecules": ["InMe₃, trimethylindium (TMIn)", "NH₃, ammonia", "CH₄, methane"], "structure_from": "r²SCAN+rVV10 in our DFT code relaxed it, after a search with a learned potential. In that functional the step's energy is -0.71 eV, where a negative one is downhill. That doesn't show that the step occurs, and the product may have lower forms.", "series": ["Core levels after a step on several surfaces: first InMe₃ binds at X–H and loses Me as CH₄; and in this step NH₃ replaces the grafted group's Me with NH₂, releasing CH₄, changing the surface", "Core levels after a step on α-cristobalite SiO₂(101) with 4.9 single silanols per nm²: first MMe₃ binds at O–H and loses Me as CH₄; and in this step NH₃ replaces the grafted group's Me with NH₂, releasing CH₄, changing the central atom M", "Core levels after a step on α-cristobalite SiO₂(101) with 4.9 single silanols per nm²: first InL₃ binds at O–H and loses L as HL; and in this step NH₃ replaces the grafted group's L with NH₂, releasing HL, changing the ligand L", "Core levels after a step on α-cristobalite SiO₂(101) with 4.9 single silanols per nm²: first a precursor of In binds at O–H and loses Me as CH₄; and in this step NH₃ replaces the grafted group's Me with NH₂, releasing CH₄, changing the rest of the precursor", "Core levels after a step on α-cristobalite SiO₂(101) with 4.9 single silanols per nm²: first InMe₃ binds at O–H and loses Me as CH₄; and in this step HY replaces the grafted group's Me with Y, releasing CH₄, changing the molecule HY"], "slab": "The slab was cut from the bulk crystal, with two sheets of tetrahedra. Its lowest layers are held at the bulk's places, and their cut bonds are capped with H. Its top was annealed with the learned potential PET-MAD-S 1.6, and r²SCAN+rVV10 then chose among several forms. Here its cell has 64 O, 32 Si, 20 H, In, C and N in all, on 1.63 nm², which makes 0.61 of the added species per nm².", "definition": "A binding energy is the energy that takes one electron out of that atom's core shell, with the other electrons relaxed and the nuclei held, as in the main line of an X-ray photoelectron spectrum (XPS). It counts from the clean face's vacuum level, with the substrate's own lines held where they are on the clean face, as spectra are aligned in practice. A measured spectrum counts from the sample's Fermi level, and so lies several eV lower, so it's the distances between the lines here, the substrate's included, that compare with one. A shift is this line less the other, so that a positive one is a higher binding energy. Its initial-state part is the change in the depth of the shell's Kohn–Sham level without a hole, and its final-state part is the rest, which is negative where the hole is better screened. Satellites, multiplets and vibrations are left out.", "method": "Plane-wave PAW DFT in VASP 6.6.1, in r²SCAN, HSE06 and PBEsol, all on that one structure, with a cutoff of 450 eV, real-space projectors, Gaussian smearing of 0.05 eV, the Γ point, and the Coulomb kernel cut off across the vacuum. The PAW files are O, Si_GW, H, In_d, C and N_GW. Each energy is the difference of two self-consistent total energies, with and without the hole (ΔSCF). The hole is spherical and has no spin, and the rest of the core is frozen. The runs have no spin. The electron leaves the slab. Our own classical correction turns the thin slab, with a hole in every cell, into a thick solid with one hole. It treats the hole as a charge in a layered dielectric (after Komsa and Pasquarello, Phys. Rev. Lett. 110, 095505, 2013), whose permittivity is the slab's own answer to a field in r²SCAN. With a hole the bands' fillings are held, with few or no empty bands, so VASP's warnings of too few bands and of their order are expected. The energy is minimised until a step gains under 3 meV, or for at most 16 steps (twice, if those still gain over 30), in PBEsol from the ground state's orbitals, and then in each other functional from the last one's. That aims at the state which grows out of the ground state, though where the hole pulls an empty level down, electrons can drift into it. Charges are Bader's, from critic2, and count the hole's own. They're only a rough guide to a shift, since a hole makes its atom's basin swell, and the border between two atoms of one element moves easily. So a species' gain of Bader electrons overstates what the hole draws from the slab, most of all where its atom is bonded to the surface. A bond here is a distance within about 0.4 Å of the sum of two covalent radii.", "scale": "The calculation gives only differences, so each functional is made to match one measured line of each element, which no shift depends on: In 3d5/2 at 443.9 eV from the Fermi level in indium (as given by the X-Ray Data Booklet), with HSE06 made to match r²SCAN on InMe3 gas instead; N 1s at 405.52 eV in NH3 gas (as given by Jana and Herbert, 2023); C 1s at 290.84 eV in CH4 gas (as given by Wang and Chong, 2025); O 1s at 539.9 eV in H2O gas (as given by Ozaki et al., 2016); Si 2p3/2 at 107.1 eV in SiH4 gas (our estimate from the 107.3 eV that Ozaki et al., 2016 give for Si 2p, which we take for the doublet's centre). ", "known_errors": "Our lab check was on OH, water and small molecules on oxides, half of them on TiO₂. r²SCAN missed 14 measured shifts between two lines of one element in one sample by 0.30 eV on average, or 11% of their mean size (HSE06 by 0.31 eV and PBEsol by 0.29 eV), and by 1.1 at most, and had the right sign in 14 of the 14 of 0.2 eV or more. It missed 4 distances between lines of unlike elements by 0.34 eV on average, or 0.16% (HSE06 by 0.26 eV and PBEsol by 0.53 eV), and by 0.5 at most. That met our own marks. It had no case like this one, with such a species on this sort of substrate, so these values' errors may be larger. The scale of In is set in a metallic crystal, and carries over to other materials less well. On such scales r²SCAN's binding energies of gases were off from measurements by -0.1 to +0.1 eV for Sn, -1.2 to -0.3 eV for Ti, -1.1 to -0.3 eV for Cr, +0.3 to +0.4 eV for Fe and +0.2 to +0.9 eV for Co (at most 0.3%), and no other element was tested. A distance between such a line and another element's has that error too, and shifts between like compounds should be surer. On the molecules by which we chose the PAW files, r²SCAN's shifts differed on average from those of all-electron PySCF, whose whole core relaxes, by 0.04 eV for In (2%; 3 molecules; 0.08 eV in the final-state part alone), 0.04 eV for N (1%; 8 molecules; 0.02 eV in the final-state part alone), 0.05 eV for C (1%; 10 molecules; 0.03 eV in the final-state part alone), 0.03 eV for O (2%; 8 molecules; 0.05 eV in the final-state part alone) and 0.18 eV for Si (7%; 6 molecules; 0.11 eV in the final-state part alone). In tests on a few insulators and semiconductors, a line moved by 0.03 eV on average and 0.16 at most with the holes twice as far apart, at the same coverage (21 holes, in PBEsol); by 0.03 eV on average and 0.10 at most with a thicker slab (9 holes, in PBEsol); by 0.01 eV on average and 0.08 at most with a finer k-mesh (15 holes, in PBEsol); by 0.03 eV on average and 0.13 at most with a cutoff of 600 eV and exact projectors (9 holes, in r²SCAN). Between our thin slabs of one compound, the distance of the substrate's own lines from each other varies by up to about 0.4 eV (0.7 in SrTiO₃). No shift of a surface species from a free molecule was checked against measurements, and such a one also has the error of the face's vacuum level. The lines are for this coverage, and include the field of the species in the other cells. In three PBEsol tests outside metals, a quarter of the coverage moved a line by 0.14 to 0.37 eV, or 14 to 27% of the species' change to the vacuum level. A line also depends on its structure: bonds 0.02 Å shorter moved one molecule's Hf 4f by 0.22 eV.", "substrate": {"about": "Its own lines are of a hole on one atom near the clean slab's middle, which is only 4 Å under its outermost atoms, moved by their initial-state shifts to the mean of that element's atoms there.", "binding_energy_eV": {"Si 2p3/2": {"r²SCAN": 108.64, "HSE06": 108.69, "PBEsol": 108.4}, "O 1s": {"r²SCAN": 537.97, "HSE06": 537.95, "PBEsol": 537.94}}, "electronic_permittivity_in_the_slab's_middle_in_r²SCAN": 2.2, "change_of_the_vacuum_level_from_the_clean_face's_in_r²SCAN_eV": -0.56}, "lines": [{"line": "In 3d5/2", "atom": "In1", "which_is": "In in CH5InN, bonded to N and C, and to 2 O of the surface", "atoms_like_it_with_itself": 1, "bond_lengths_ang": {"N": [2.1], "C": [2.13], "surface O": [2.06, 2.33]}, "height_over_the_clean_face's_outermost_heavy_atom_ang": 1.1, "binding_energy_eV": {"r²SCAN": 451.15, "HSE06": 451.2, "PBEsol": 451.09}, "shifts": [{"from": "free InMe3's In bonded to 3 C", "eV": {"r²SCAN": 0.66, "HSE06": 0.7, "PBEsol": 0.58}, "initial-state_part_in_r²SCAN_eV": 1.22, "final-state_part_in_r²SCAN_eV": -0.56}], "in_r²SCAN": {"bader_charge_without_and_with_the_hole_e": [1.56, 1.99], "species'_gain_of_bader_electrons_with_the_hole": 0.23, "correction_for_the_hole's_images_already_included_eV": 2.17}}, {"line": "N 1s", "atom": "N2", "which_is": "N in CH5InN, bonded to 2 H and In", "atoms_like_it_with_itself": 1, "bond_lengths_ang": {"H": [1.01, 1.02], "In": [2.1]}, "hydrogen_bonds": ["accepted from O, 1.60 Å from the H"], "height_over_the_clean_face's_outermost_heavy_atom_ang": 1.2, "binding_energy_eV": {"r²SCAN": 404.34, "HSE06": 404.37, "PBEsol": 404.4}, "shifts": [{"from": "free NH3's N bonded to 3 H", "eV": {"r²SCAN": -1.18, "HSE06": -1.15, "PBEsol": -1.12}, "initial-state_part_in_r²SCAN_eV": 1.11, "final-state_part_in_r²SCAN_eV": -2.29}], "in_r²SCAN": {"bader_charge_without_and_with_the_hole_e": [-1.32, -1.24], "species'_gain_of_bader_electrons_with_the_hole": 0.19, "correction_for_the_hole's_images_already_included_eV": 2.18}}, {"line": "C 1s", "atom": "C3", "which_is": "C in CH5InN, bonded to 3 H and In", "atoms_like_it_with_itself": 1, "bond_lengths_ang": {"H": [1.09, 1.09, 1.09], "In": [2.13]}, "height_over_the_clean_face's_outermost_heavy_atom_ang": 2.4, "binding_energy_eV": {"r²SCAN": 290.1, "HSE06": 290.15, "PBEsol": 290.19}, "shifts": [{"from": "free InMe3's C bonded to 3 H and In", "eV": {"r²SCAN": 0.75, "HSE06": 0.76, "PBEsol": 0.72}, "initial-state_part_in_r²SCAN_eV": 1.32, "final-state_part_in_r²SCAN_eV": -0.57}], "in_r²SCAN": {"bader_charge_without_and_with_the_hole_e": [-0.32, -1.18], "species'_gain_of_bader_electrons_with_the_hole": 0.14, "correction_for_the_hole's_images_already_included_eV": 2.28}}, {"line": "O 1s", "atom": "O4", "which_is": "surface O bonded to H and Si, and to In of the species", "atoms_like_it_with_itself": 1, "bond_lengths_ang": {"H": [0.98], "Si": [1.67], "species In": [2.33]}, "hydrogen_bonds": ["donated to O, 2.07 Å from the H"], "height_over_the_clean_face's_outermost_heavy_atom_ang": -0.1, "binding_energy_eV": {"r²SCAN": 539.3, "HSE06": 539.3, "PBEsol": 539.18}, "shifts": [{"from": "the substrate's own line", "eV": {"r²SCAN": 1.32, "HSE06": 1.35, "PBEsol": 1.24}, "initial-state_part_in_r²SCAN_eV": 1.23, "final-state_part_in_r²SCAN_eV": 0.09}], "in_r²SCAN": {"bader_charge_without_and_with_the_hole_e": [-1.47, -0.91], "correction_for_the_hole's_images_already_included_eV": 2.04}}, {"line": "O 1s", "atom": "O5", "which_is": "surface O bonded to Si, and to In of the species", "atoms_like_it_with_itself": 1, "bond_lengths_ang": {"Si": [1.6], "species In": [2.06]}, "hydrogen_bonds": ["accepted from O, 2.22 Å from the H"], "height_over_the_clean_face's_outermost_heavy_atom_ang": -0.4, "binding_energy_eV": {"r²SCAN": 536.55, "HSE06": 536.52, "PBEsol": 536.62}, "shifts": [{"from": "the substrate's own line", "eV": {"r²SCAN": -1.42, "HSE06": -1.44, "PBEsol": -1.33}, "initial-state_part_in_r²SCAN_eV": -0.78, "final-state_part_in_r²SCAN_eV": -0.64}], "in_r²SCAN": {"bader_charge_without_and_with_the_hole_e": [-1.5, -0.85], "correction_for_the_hole's_images_already_included_eV": 2.03}}], "agreement_of_the_functionals": {"shifts_whose_sign_they_agree_on": 5, "shifts_whose_sign_they_disagree_on": 0, "their_mean_span": "0.09 eV, or 8% of the shifts' mean size"}, "clean_face's_top_atoms'_binding_energies_in_r²SCAN_eV": ["O bonded to H and Si, 0.3 Å deep: 538.52", "O bonded to 2 Si, 1.3 Å deep: 538.13", "O bonded to 2 Si, 1.9 Å deep: 538.04", "O bonded to 2 Si, 2.9 Å deep: 537.98"], "structure": {"about": "In Å, with z along the outward normal. The atoms with lines are numbered, and the rest of the species and the slab's nearest atoms follow.", "cell_ang": [[12.857, 0.0, 0.0], [-2.052, 12.692, 0.0], [0.0, 0.0, 22.0]], "atoms": ["In1 0.00 0.00 0.00", "N2 0.22 -2.08 0.05", "C3 0.15 1.68 1.30", "O4 1.99 0.23 -1.18", "O5 -1.39 0.33 -1.48", "H 0.92 1.52 2.05", "H 0.39 2.55 0.70", "H -0.81 1.85 1.80", "H 0.36 -2.44 0.99", "H -0.63 -2.52 -0.29", "H 2.35 -0.69 -1.25", "Si -1.61 -0.42 -2.88", "H 1.41 -2.59 -0.89", "Si 2.24 1.09 -2.59", "H -1.67 2.52 -1.17", "O 2.45 -0.03 -3.73", "O -1.06 0.55 -4.08", "O 2.22 -2.73 -1.52", "O 0.89 1.92 -2.85", "O -0.78 -1.82 -2.94", "O -3.14 -0.84 -3.20", "O 3.48 2.10 -2.45", "O -1.92 -4.17 -2.41", "O -1.82 3.48 -1.13", "Si -0.26 1.96 -4.01", "Si -0.91 -3.37 -3.39", "O 4.61 -1.18 -2.85", "O 0.57 -4.01 -3.24", "Si 3.50 -1.23 -4.01", "O -4.46 1.37 -3.03"]}, "run_times": ["the ground state of a slab in VASP, in PBEsol and then r²SCAN and then HSE06, with its answer to a field (119 atoms): 1,581 s on 16 vCPUs (AMD EPYC).", "a core hole of a slab in VASP, in PBEsol and then r²SCAN and then HSE06, 5 runs (119 atoms): 631 to 1,063 s each on 16 vCPUs (AMD EPYC, Intel Xeon)."]}